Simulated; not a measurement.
{"formula": "Ag2Cr3SbS8", "space_group": "R-3m", "property": "Mössbauer parameters", "of": {"nucleus": "121Sb"}, "method": {"name": "r²SCAN", "program": "dft", "known_error": "In our tests its isomer shifts missed 16 measured ones by 0.5 mm/s on average, and its quadrupole couplings missed 83 measured ones of various elements, three of them Sb's, by 10% in the median."}, "notes": ["The parameters are for atoms at rest. Velocities are for the γ ray of 37.13 keV. The coupling is eQVzz, for the ground level's tabulated quadrupole moment Q of −543 mb (Stone, IAEA, INDC(NDS)-0833, 2021).", "The hyperfine field rests on the calculated magnetic order, leaves out its orbital and dipolar parts, and isn't given as a value. At Sb in Pd₂MnSb it was 15% too large (Phys. Rev. C 13, OSTI 7362589).", "The isomer shift is against InSb, from the density at the nucleus by a straight line that is fitted to the measured shifts of 16 sites. In our tests that line put InSb itself at +0.47 mm/s, and not at zero. How well it ranks similar crystals hasn't been tested.", "Spin–orbit coupling is left out, which can move the gradients at and beside Sb. In our tests it moved some heavy elements' by next to nothing, and Bi's in Bi₂Se₃ by over half.", "The gradients are those of the magnetic state, whose order, uneven filling of the orbitals or slight distortion can give a site a gradient or an asymmetry that the structure's symmetry forbids.", "The remaining notes are on the crystal's structure and ground state.", "r²SCAN can choose the wrong magnetic order, or give one to a crystal that really has none."], "caution": "The crystal's structure or ground state is in some doubt; see the notes after the results.", "values": {"sites": {"Sb": {"isomer_shift_mm_per_s": 0.54, "quadrupole_coupling_mm_per_s": 0.28, "Vzz_1e21_V_per_m2": -0.64, "asymmetry": 0, "Vzz_axis": "along c", "contact_hyperfine_field_T": null}}}, "structure": {"cell": {"a": 7.252, "c": 18.098}, "sites": [["Ag", "6c", 0, 0, 0.3672], ["Cr", "9d", 0.5, 0, 0.5], ["Sb", "3a", 0, 0, 0], ["S", "6c", 0, 0, 0.2333], ["S", "18h", 0.1538, 0.8462, 0.0916]], "relaxed_in": "r²SCAN", "starting_structure": "a guess, made by putting other elements into another crystal's structure, and relaxing or resizing it with learned potentials"}, "ground_state": {"method": "r²SCAN", "program": "dft", "energy_above_hull_meV_per_atom": 0, "magnetic_order": "antiferromagnetic"}, "notes_on_the_results": {"notes": ["At Sb the calculation gives a contact hyperfine field of zero.", "By Löwdin's projections, Sb's valence shell holds 1.50 s and 2.39 p electrons, of which the p orbital along the axis of Vzz holds 0.80 electrons, and the two across it 0.80 each on average. These counts move charge from anions to cations, so they compare only between sites with like neighbours, and to about 0.03 electron. In our tests an imbalance of under 0.2 electron followed the gradient poorly. In a few test crystals an s electron was worth about −19 mm/s of shift, and a p electron +1.", "The remaining notes are on the crystal's structure and ground state.", "The ground state's band edges weren't searched for again with spin–orbit coupling, so its gap with that may be too wide.", "Calculated moments can open a gap as narrow as this crystal's in one that is really a metal, as r²SCAN's do in TaSe₂, though a real gap may also be wider."]}, "run_times": {"this_property": ["r²SCAN single point with electric field gradients, 2 runs (28 atoms, spin-polarised): 23 s (108 k-points) and 27 s (196 k-points) on 16 vCPUs (AMD EPYC).", "r²SCAN single point (28 atoms, 200 k-points, spin-polarised): 44 s on 16 vCPUs (AMD EPYC).", "Together these used 25 vCPU-minutes."]}}